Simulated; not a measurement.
{"formula": "RbY(TeO3)2", "space_group": "Pnma", "property": "an insulator's quasiparticle gap, as photoemission measures it", "method": {"name": "G₀W₀, starting from the crystal as relaxed in r²SCAN", "program": "dft", "settings": {"start": "r²SCAN"}, "as_run": ["G₀W₀ from r²SCAN, by the DFT code, on the structure that r²SCAN relaxed in the DFT code, with the screening's full dependence on frequency and without spin–orbit coupling or phonons."], "by_quantity": ["band gap, least direct gap: G₀W₀ from r²SCAN"], "in_general": "One step of many-body perturbation theory corrects a starting functional's band edges for screened exchange and correlation. Excitons, phonons and spin–orbit coupling, which usually lower absorption edges, are left out. Started from r²SCAN it averaged 0.1 eV above 24 simple solids' measured gaps, and started from HSE06 0.3, scattering by 0.2. From r²SCAN, shallow filled d levels left gaps too narrow, by 1.4 eV in CuCl and 0.5 in ZnO, probably partly because our basis is incomplete. The DFT code calculates the quasiparticle levels. Our own scripts extrapolate them in plane waves and k-points, interpolate the corrections onto the crystal's denser bands, and for heavy atoms may estimate spin–orbit coupling from its effect in r²SCAN."}, "notes": ["G₀W₀ from r²SCAN, by the DFT code, on the structure that r²SCAN relaxed in the DFT code, with the screening's full dependence on frequency and without spin–orbit coupling or phonons."], "structure": {"cell": {"a": 13.821, "b": 6.062, "c": 8.679}, "sites": [["Rb", "4c", 0.1338, 0.25, 0.0045], ["Y", "4c", 0.4073, 0.25, 0.7875], ["Te", "4c", 0.1954, 0.25, 0.506], ["Te", "4c", 0.4232, 0.25, 0.2165], ["O", "4c", 0.3273, 0.25, 0.5571], ["O", "4c", 0.4778, 0.25, 0.0203], ["O", "8d", 0.0081, 0.5143, 0.8003], ["O", "8d", 0.1985, 0.0131, 0.3691]], "relaxed_in": "r²SCAN", "starting_structure": "a measured one from the Crystallography Open Database"}, "values": {"band_gap_by_G₀W₀_from_r²SCAN_in_eV": 5.37, "least_direct_gap_by_G₀W₀_from_r²SCAN_in_eV": 5.37, "excess_of_the_least_direct_gap_over_the_band_gap_by_G₀W₀_from_r²SCAN_in_eV": 0}, "notes_on_the_results": {"notes": ["Band gap by G₀W₀: 5.37 eV, direct, at Γ.", "In r²SCAN, G₀W₀'s two edge states lie 3.50 eV apart. With bare exact exchange in place of r²SCAN's exchange and correlation they would lie 10.9 eV apart, so screening takes back 5.6 eV. The quasiparticles' weights Z are 0.78 at the top and 0.82 at the bottom.", "Convergence: 8 k-points, with the screening and the empty bands cut off at 100 eV, give an unconverged 5.04 eV. Extrapolating the mesh, from 4 and 8 points, changes that by 0.00 eV. Extrapolating the basis, by runs with harder PAW files and cutoffs of up to 260 eV on a coarser mesh, and by a remainder that is fitted to higher cutoffs in small cells, changes it by +0.33 eV. The numerical error is about ±0.07 eV, mostly from the basis.", "Spin–orbit coupling changes r²SCAN's gap by under 0.02 eV."], "on_the_method": {"caveats": ["The numerical error is about ±0.07 eV, mostly from the basis."], "uncertainty_of_the_calculation": {"band gap": "0.07 eV"}}}, "run_times": {"this_calculation": ["G₀W₀@r²SCAN quasiparticle energies with their ground state, 3 runs (40 atoms): from 34 s (2 k-points, 1,827 bands, 100 eV screening cutoff) to 57 s (4 k-points, 1,827 bands, 100 eV screening cutoff) on 16 vCPUs, summing to 2.3 min.", "G₀W₀@r²SCAN quasiparticle energies with their ground state, 3 runs (40 atoms): from 46 s (8 k-points, 1,827 bands, 100 eV screening cutoff) to 4.9 min (2 k-points, 7,099 bands, 260 eV screening cutoff) on 60 vCPUs (AMD EPYC), summing to 7.3 min.", "r²SCAN single point with band energies (40 atoms, 12 k-points, bands at 2 k-points): 33 s on 4 vCPUs (Intel Xeon).", "r²SCAN+SOC single point with band energies (40 atoms, 12 k-points, with a search for the band edges over many further k-points): 31 s on 16 vCPUs (AMD EPYC).", "Together these used 8.1 vCPU-hours."]}}